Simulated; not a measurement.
{"formula": "CrRu2", "space_group": "C2/m", "property": "magnetocrystalline anisotropy and orbital moments", "method": {"name": "r²SCAN with spin–orbit coupling, in the projected form, by second variation, summed by tetrahedra", "program": "dft", "known_error": "On 20 ferromagnetic metals in our tests, given their measured structures and orders, it had the measured easy direction for 16 and the anisotropy constant within a factor of two for 10, but another order can reverse its sign. r²SCAN has no unique form for spins that can tilt. On 60 random magnets with small cells, in the DFT code but with smearing, older PAW data and coarser k-meshes, the spin–orbit part in its multicollinear form, which we trust less, differed from the projected form's by a median of 21%, and had the other sign for 6. In the projected form, second variation came within 10% of self-consistent runs for 56 of the 58 of those that had both."}, "notes": ["The anisotropy is for 0 K, and includes the dipolar energy. We haven't tested the orbital moments against measurements.", "An element's sites are numbered as they come in the structure.", "The remaining notes are on the crystal's structure and ground state.", "r²SCAN puts the magnetic metals Cr, Fe and Co too low in energy beside many of their compounds, so one that has been made can seem unstable, most of all where that element is among its competing phases.", "r²SCAN can give a metal moments that are too large, or that the real one lacks, and can choose the wrong order."], "caution": "The crystal's structure or ground state is in some doubt; see the notes after the results.", "structure": {"cell": {"a": 9.691, "b": 2.69, "c": 6.338, "beta": 103.94}, "sites": [["Cr", "4i", 0.0299, 0, 0.3065], ["Ru", "4i", 0.3023, 0, 0.36], ["Ru", "4i", 0.3605, 0, 0.972]], "relaxed_in": "r²SCAN", "starting_structure": "a calculated one from the Alexandria database"}, "values": {"anisotropy_constant_MJ_per_m3": 1.34, "anisotropy_energy_meV_per_magnetic_atom": 0.34, "easy_axis": "[0.14 1 0.57]", "hard_axis": "[0.77 1 −0.53]", "direction_is_clear_of_the_k_point_error": true, "orbital_moments_μB": {"spins along [0.14 1 0.57]": {"Cr": 0.004, "Ru1": 0.009, "Ru2": 0.012}, "spins along [−0.21 1 −0.30]": {"Cr": 0.0, "Ru1": 0.004, "Ru2": 0.008}}}, "ground_state": {"method": "r²SCAN", "program": "dft", "energy_above_hull_meV_per_atom": 77, "magnetic_order": "antiferromagnetic"}, "notes_on_the_results": {"notes": ["In the calculated order, spins are opposed in all of the Cr–Cr pairs at 2.65 Å and in all at 2.69 Å. The real crystal's pattern can be another.", "Spin–orbit coupling is added to the collinear state by second variation. In r²SCAN the spin moments within atomic spheres are Cr ±2.43, Ru1 ±0.09, Ru2 ±0.15 μB.", "The easiest direction is [0.14 1 0.57]. Spins along [−0.21 1 −0.30] cost 0.336 meV per magnetic atom more, and along [0.77 1 −0.53], the hardest, 0.350. The barrier between the first two is K = 1.34 MJ/m³, to within about 0.03 from the k-points and how they are summed. The order has less symmetry than the crystal, and this is for the domain whose spins are reversed by the shortest step along [110] and kept by that along [1 −1 0].", "In meV per magnetic atom, the energy along [−0.21 1 −0.30] less that along [0.14 1 0.57] is made of +0.331 from spin–orbit coupling in second variation with smearing, +0.000 from removing the smearing and +0.005 from the dipolar fields between the atoms (without a sample's shape). Half the change in each element's spin–orbit energy is Cr −0.026, Ru +0.346. That splits what two elements cause together equally between them, and would add up to the first part if second order were exact.", "Orbital moments are means over a site's atoms, projected on orthogonalised (Löwdin) atomic orbitals, in second variation, and positive where parallel to the atom's spin.", "The dipolar part is summed over the spin density of the run without spin–orbit coupling. It leaves out each atom's field on itself, taking an atom to be all the points that lie nearest to it.", "In its projected form, r²SCAN sees the spin density only along the direction that is being tested, so a tilt of the spins away from that direction has no exchange field.", "The finest k-mesh has 2,240 points. The directions' energies are summed on it by tetrahedra, which have no smearing but converge more slowly with the k-mesh. The density, the spin and orbital moments and the elements' shares have a Gaussian smearing of 0.1 eV. The PAW data and the cutoff, of 528 eV, are the defaults of the DFT code.", "The remaining notes are on the crystal's structure and ground state.", "In its magnetic order, a distortion shifts atoms by up to 0.03 Å, which is averaged out in the structure that is given."]}, "run_times": {"this_property": ["r²SCAN single point (12 atoms, 280 k-points, spin-polarised): 39 s on 16 vCPUs (Intel Xeon).", "NumPy and SciPy, dipolar sum over the spin density: 5 s on 16 vCPUs (Intel Xeon).", "r²SCAN single point with force-theorem magnetic anisotropy, continued from the converged state (12 atoms, 280 k-points, 2,240-point k-mesh for the non-self-consistent bands, spin-polarised): 16 min on 16 vCPUs (Intel Xeon).", "Together these used 4.4 vCPU-hours."]}}